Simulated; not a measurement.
{"material": "amorphous B₅₄Al₂₈Mg₁₃Si₅ oxynitride with 25% N", "nominal_atomic_percent": {"Al": 12.19, "B": 23.5, "Mg": 5.66, "N": 14.12, "O": 42.36, "Si": 2.18}, "how_its_cells_were_made": "The learned potential PET-MAD-S 1.6 cooled 6 melts of about 100 atoms (starting temperature 3000 to 4100 K) at 84 to 110 K/ps, with its pressure corrected to DFT's, to 45% of their starting temperature, and then to 300 K in a few ps. VASP, in r²SCAN+rVV10 without spin, then relaxed each glass's atoms and volume at 0 K. Springs kept the hot anions from pairing. So fast a quench leaves more disorder than a real glass has, and the composition may really crystallise or unmix.", "caution": "Some of these results are doubtful; see the notes after them.", "cell": "Number 6 of 6. One cell's values scatter about the glass's.", "atoms_in_the_cell": {"Al": 12, "B": 24, "Mg": 5, "N": 14, "O": 42, "Si": 2}, "structure": {"method": "A learned potential's quench, last relaxed in r²SCAN+rVV10 by our DFT code.", "cubic_cell_side_angstrom": 10.295, "positions_angstrom": {"Al": [[2.24, 2.12, 8.96], [6.04, 1.46, 1.21], [1.09, 2.56, 3.63], [7.72, 7.42, 9.43], [3.7, 4.66, 9.22], [4.07, 10.16, 9.99], [2.43, 5.14, 1.66], [5.13, 8.51, 7.54], [6.2, 7.99, 4.47], [1.12, 7.14, 3.52], [5.77, 2.88, 3.61], [9.3, 2.22, 9.25]], "B": [[9.98, 1.45, 1.59], [0.98, 4.01, 10.11], [0.48, 0.49, 7.51], [8.53, 10.02, 8.03], [2.69, 7.19, 7.96], [7.72, 4.3, 2.28], [2.44, 9.06, 3.07], [3.18, 1.51, 5.22], [6.41, 0.42, 8.56], [10.01, 5.16, 1.64], [4.82, 5.6, 4.39], [4.05, 2.98, 6.93], [6.36, 4.97, 0.24], [8.73, 7.15, 4.82], [1.91, 4.69, 4.17], [3.15, 7.1, 4.54], [7.31, 8.2, 6.63], [9.44, 0.64, 3.75], [7.11, 7.21, 1.4], [6.42, 0.62, 3.88], [9.37, 9.68, 5.89], [8.34, 3.91, 7.31], [0.32, 7.31, 8.96], [6.07, 1.7, 6.34]], "Mg": [[9.78, 8.8, 1.46], [5.12, 8.9, 2.2], [9.05, 3.95, 4.35], [3.08, 1.47, 2.02], [2.35, 9.42, 6.11]], "N": [[8.94, 4.97, 2.47], [1.37, 8.55, 2.19], [5.5, 4.36, 9.52], [6.11, 1.59, 4.92], [7.97, 3.33, 8.47], [2.25, 6.0, 4.51], [6.71, 6.35, 0.31], [8.5, 9.15, 6.87], [5.45, 2.83, 7.12], [2.34, 4.24, 0.1], [4.61, 6.93, 4.54], [9.58, 0.69, 8.25], [2.41, 8.35, 4.35], [7.59, 7.2, 5.46]], "O": [[0.83, 5.87, 2.12], [4.95, 4.38, 4.25], [0.79, 4.01, 4.61], [3.08, 8.76, 10.1], [3.28, 3.3, 8.07], [10.15, 4.57, 0.38], [2.45, 4.01, 3.04], [6.72, 7.62, 7.94], [6.73, 0.89, 7.25], [2.39, 1.49, 4.06], [6.93, 4.05, 1.14], [9.31, 7.12, 8.75], [9.13, 1.75, 0.62], [9.81, 7.24, 4.18], [7.53, 9.91, 9.01], [3.16, 6.7, 1.34], [9.04, 9.92, 4.58], [3.41, 9.82, 2.53], [5.12, 9.98, 8.55], [6.09, 9.6, 3.74], [3.37, 2.79, 5.77], [6.24, 1.67, 9.58], [4.82, 2.4, 2.15], [9.62, 0.31, 2.4], [9.75, 1.9, 4.15], [3.4, 8.18, 7.29], [8.1, 8.1, 0.88], [0.39, 10.06, 6.29], [0.88, 2.05, 1.9], [8.68, 4.37, 6.21], [1.73, 0.86, 7.84], [0.73, 7.61, 10.27], [6.95, 1.23, 2.72], [3.1, 1.29, 10.23], [1.29, 7.31, 7.97], [3.65, 0.44, 5.82], [6.05, 8.8, 6.11], [5.38, 10.18, 0.84], [0.66, 2.98, 9.18], [3.38, 6.17, 8.46], [6.48, 7.39, 2.61], [7.27, 3.76, 3.46]], "Si": [[2.17, 7.9, 0.79], [6.23, 3.1, 8.67]]}}, "density": {"method": "The volume that VASP's r²SCAN+rVV10 gave after the learned potential's quench.", "known_error": "It was 4% from the measured density (root mean square) in 45 oxide glasses and dense films.", "g_per_cm3": 2.48}, "thermal_conductivity": {"method": "Calculated by the harmonic theory of Allen and Feldman, in r²SCAN+rVV10 without spin, by our plane-wave PAW DFT code. That relaxed the cell's atoms again at its volume, to 0.003 eV/Å, and found its force constants by perturbation theory, at 500 eV and Γ. They were interpolated to 4×4×4 wavevectors, with the long-ranged forces of the Born charges. A mode's diffusivity sums its couplings to the others by the heat flux, and we gave that sum's delta function a Gaussian's standard deviation of 1.8 meV, which is four spacings of the lower half of the modes. The modes have Bose–Einstein statistics, and the structure is frozen at every temperature. Anharmonicity, the long free paths of sound waves, any electrons' heat and a film's interfaces are left out.", "known_error": "It usually reads low, and it failed its check on films. For about 55 bulk oxide glasses at room temperature, it gave a median 0.8 of the measured value, and 0.65 to 1.1 for eight in ten. About a quarter of those were measured as diffusivities, which we multiplied by our own heat capacities. For 19 oxide and nitride films the median was 0.8 too, but that range was 0.5 to 1.6, and it predicted the changes between one laboratory's films no better than assuming none. In–Zn and In–Ga–Zn oxides read 0.45 to 0.75, and no oxide of Hf or Zr could be checked. Other temperatures are nearly unchecked, and the cold values can be much lower still, as Si₃N₄'s was at 100 K.", "cautions": ["Some of these results are doubtful; see the notes after them."], "at_300_k_w_per_m_k": 0.908, "along_x_y_and_z_at_300_k_w_per_m_k": [0.997, 0.788, 0.939], "by_temperature_w_per_m_k": {"100 K": 0.417, "150 K": 0.602, "200 K": 0.736, "250 K": 0.834, "300 K": 0.908, "400 K": 1.01, "500 K": 1.07, "600 K": 1.12}, "notes_on_the_results": {"cautions": ["In this cell, some interpolated modes away from Γ are imaginary, and are left out."]}}, "dielectric_response": {"method": "Perturbation theory in r²SCAN+rVV10 by our DFT code, on a shifted 2×2×2 mesh, with the ions' part from the harmonic modes at Γ. One soft mode can dominate that part in a cell.", "known_error": "These weren't themselves checked against measurements. In 356 oxide cells both constants were a median 2% above those of a method in VASP, whose static constant erred by about 25% against measured oxides. That one was 1.6 to 1.8 times too high for five of nine films with much La or Zr, and only 0.4 to 0.6 of the four highest measured constants, those of Nb₂O₅, SrTa₂O₆, LaLuO₃ and a bismuth borate.", "electronic_dielectric_constant": 2.78, "static_dielectric_constant": 6.66, "mean_born_charges_e": {"Al": 2.78, "B": 2.08, "Mg": 2.12, "N": -1.98, "O": -1.72, "Si": 3.04}}, "notes_on_the_results": {"caution": ["In this cell, as last relaxed in r²SCAN+rVV10 by our DFT code, boron has only two neighbours within 2 Å at 3 of 24 sites. The learned potential's fast quench often leaves such atoms, which a real glass needn't have. In r²SCAN+rVV10, cells with them typically have a harmonic mode at 1,800 to 2,100 cm⁻¹, which cells without them lack."]}, "run_times": ["r²SCAN+rVV10 relaxation, perturbation theory with a field and Allen–Feldman sums in our DFT code (99 atoms): 384 s on 16 vCPUs (AMD EPYC)."]}